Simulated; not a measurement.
{"formula": "Y4Se3S", "space_group": "Pm-3m", "property": "orbital make-up of the electronic states", "method": {"name": "r²SCAN, with Löwdin's projections of the states", "program": "our DFT code", "known_error": "In our tests on 61 crystals, our DFT code and VASP agreed within 0.05 eV on a centre and 1 point on a share nine times in ten, but another choice of orbitals often changes a share by 10 to 60% of itself, and typically moves a centre by 0.1 eV, or by 0.3 for an early metal's d and 0.7 for a metal's p."}, "notes": ["Our DFT code projects the states on free atoms' orbitals, made orthogonal by Löwdin's method, and our own script averages over energy, so counts and shares are approximate.", "A shell's centre is the mean energy of the middle 80% of its filled states, over all its element's atoms, and its marks are the means around their 10% and 90% points. Its count includes its share of the bonds, so a formally empty shell has one too.", "Energies are from the Fermi level, and states are counted down to −17 eV. A shell may have gaps between its marks, so its centre is a mean and needn't be a level. Weight in a distant band can pull a mark far out, and the centre too.", "Densities of states are of both spins, and are converged to about 5%, except beside narrow peaks and in dips. Those at the Fermi level are averaged over about 0.1 eV, so beside a steep edge they take in its tail.", "The rest of the states lies in shells that aren't named, such as most elements' outer s, or in no orbital, as between the atoms. Most metals' empty p shells aren't projected on, so their neighbours' counts and shares take in part of that weight.", "The d shell of Y is wide enough to take in part of the neighbours' states, so its weight in the filled states and at the Fermi level can be too high.", "These states are calculated without spin–orbit coupling, which would split Se 4p."], "caution": "The crystal's structure or ground state is in some doubt; see the notes after the results.", "structure": {"cell": {"a": 5.705}, "sites": [["Y", "1a", 0, 0, 0], ["Y", "3c", 0, 0.5, 0.5], ["Se", "3d", 0.5, 0, 0], ["S", "1b", 0.5, 0.5, 0.5]], "relaxed_in": "r²SCAN", "starting_structure": "a calculated one from the Alexandria database"}, "values": {"filled_shells": {"Y 4d": {"electrons_per_atom": 2.2, "centre_eV": null, "lower_mark_eV": null, "upper_mark_eV": -0.3}, "Se 4p": {"electrons_per_atom": 4.6, "centre_eV": -5.4, "lower_mark_eV": -6.6, "upper_mark_eV": -4.4}, "S 3p": {"electrons_per_atom": 4.7, "centre_eV": -5.38, "lower_mark_eV": -6.5, "upper_mark_eV": -4.5}}, "states_at_the_fermi_level_per_eV_per_atom": 0.49, "mean_states_per_eV_per_atom_in_ranges_from_the_fermi_level": {"−1.5 to 0 eV": 0.29, "−0.3 to 0 eV": 0.46, "0 to 0.3 eV": 0.49, "0 to 1.5 eV": 0.66}, "shares_at_the_fermi_level_percent": {"Y 4d": 83, "Se 4p": 6, "S 3p": 2, "the rest": 9}, "states_at_the_fermi_level_per_eV_per_atom_of_its_element": {"Y 4d": 0.81, "Se 4p": 0.077, "S 3p": 0.082}}, "ground_state": {"method": "r²SCAN", "program": "our DFT code", "energy_above_hull_meV_per_atom": 31, "magnetic_order": "none"}, "notes_on_the_results": {"notes": ["Part of Y 4d lies far down, among the s bands, which pull its lower mark down to −11.0 eV, and can pull its centre too, which comes out at −3.88 eV, so neither is given as a value.", "Within 1.5 eV of the Fermi level the density of states, per eV and atom and averaged over about 0.1 eV, is highest (0.88) at the upper end of that range. Within 1.5 eV of the Fermi level it is lowest (0.15) at the lower end of that range.", "The remaining notes are on the crystal's structure and ground state.", "Another structure of this formula, one from Alexandria in space group Cmmm, lies 26 meV per atom below the crystal."]}, "run_times": {"this_property": ["Our DFT code, r²SCAN single point with density of states (8 atoms, 6×6×6 k-mesh, 12×12×12 k-mesh for the density of states): 18 s on 4 vCPUs (AMD EPYC)."]}}